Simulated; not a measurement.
{"formula": "GaSe", "space_group": "P6_3mc", "property": "one free layer's structure and bands, and the energy to peel it off the crystal", "method": {"name": "r²SCAN+rVV10, with HSE06 for the gap that is marked so", "program": "dft", "known_error": "In our tests its exfoliation energies lay within the wide scatter of measurements for three crystals and 35% under the one measurement for a fourth, the gaps of 11 monolayers were on average a fifth narrower than tunnelling spectra give on a substrate (which itself narrows them), and the ionisation energies of three dichalcogenides were within 0.15 eV of the usual values on a substrate, so that with the narrow gaps their affinities came out 0.4 to 0.6 eV too large, while wide-gap BN's ionisation energy was 1.5 eV too small. Those tests were all without HSE06."}, "notes": ["The layer's values leave out spin–orbit coupling.", "The shortest contact between the crystal's layers is Se–Se.", "The layer was relaxed with about 14 Å of vacuum between its images, keeping its symmetry, and wasn't tested for distortions or unstable vibrations. Its cell is converged to about 0.3% by its stress, with any steps made between relaxations in fixed cells.", "The space group and the ground state are the bulk crystal's, as are the sizes of the errors in the later notes, though their warnings about the method hold for the layer too.", "The remaining notes are on the crystal's structure and ground state.", "The gap in r²SCAN+rVV10 is typically 20 to 30% too narrow, by our tests."], "caution": "Some of these results are doubtful; see the notes after them.", "structure": {"free_layer": {"layer_group_in_its_standard_setting": "p-6m2", "cell": {"a": 3.755, "b": 3.755, "gamma": 120.0}, "columns": ["element", "x", "y", "height_Å"], "atoms": [["Ga", 0.6667, 0.3333, -1.216], ["Ga", 0.6667, 0.3333, 1.216], ["Se", 0.0, 0.0, -2.374], ["Se", 0.0, 0.0, 2.374]], "relaxed_in": "r²SCAN+rVV10"}, "bulk_crystal": {"cell": {"a": 3.755, "c": 32.175}, "sites": [["Ga", "2a", 0, 0, 0], ["Ga", "2a", 0, 0, 0.0756], ["Ga", "2b", "1/3", "2/3", 0.2496], ["Ga", "2b", "1/3", "2/3", 0.3252], ["Se", "2a", 0, 0, 0.2137], ["Se", "2a", 0, 0, 0.3612], ["Se", "2b", "1/3", "2/3", 0.464], ["Se", "2b", "1/3", "2/3", 0.6116]], "relaxed_in": "r²SCAN+rVV10", "starting_structure": "a measured one from the Crystallography Open Database"}}, "values": {"exfoliation_energy_meV_per_Å2": 15.3, "exfoliation_energy_meV_per_atom": 47, "layer_band_gap_eV": 2.55, "layer_gap_is_direct": null, "layer_least_direct_gap_eV": 2.64, "layer_least_direct_gap_at": "Γ", "layer_band_gap_hse06_eV": 2.98, "layer_ionisation_energy_eV": 6.07, "layer_electron_affinity_eV": 3.52, "layer_magnetic_order": "none", "layer_thickness_between_outermost_nuclei_Å": 4.75, "layer_strain_when_freed_percent": 0.0, "layer_spacing_in_the_crystal_Å": 8.04, "shortest_contact_between_layers_Å": 3.94}, "ground_state": {"method": "r²SCAN+rVV10", "program": "dft", "energy_above_hull_meV_per_atom": 0, "magnetic_order": "none"}, "notes_on_the_results": {"notes": ["The layer's gap comes out indirect, with its valence top at a point 0.2 of the way from Γ to K and its conduction bottom at Γ, but by under 0.1 eV, too little for the method to settle.", "In HSE06, by the DFT code, at the same positions and without spin–orbit coupling, the layer's gap is 2.98 eV, direct or nearly so. The crystal's gap in HSE06 is 1.86 eV."]}, "run_times": {"this_property": ["r²SCAN+rVV10 single point, 6 runs (36 k-points): from 6 s (4 atoms, cell with vacuum) to 37 s (16 atoms) on 4 vCPUs, summing to 84 s.", "r²SCAN+rVV10 single point, 2 runs (16 atoms, 36 k-points): 11 to 13 s each on 16 vCPUs (AMD EPYC).", "r²SCAN+rVV10 relaxation in a fixed cell, 4 runs (4 atoms, 36 k-points, cell with vacuum): from 7 s (2 steps) to 10 s (5 steps) on 4 vCPUs, summing to 32 s.", "r²SCAN+rVV10 single point with band energies, 3 runs (4 atoms, 36 k-points, cell with vacuum): from 7 s (bands at 12 k-points) to 15 s (bands at 57 k-points) on 4 vCPUs (AMD EPYC), summing to 31 s.", "HSE06 single point with band energies, 2 runs: 17 s (4 atoms, 72 k-points, bands at 1 k-point, cell with vacuum) and 60 s (16 atoms, 49 k-points, bands at 3 k-points) on 16 vCPUs (AMD EPYC).", "Together these used 37 vCPU-minutes."]}}